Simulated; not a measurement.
{"material": "amorphous Si₆₃La₂₀Ca₁₇ oxynitride with 55% N", "family": "silicate glasses and oxynitrides", "design": {"base": "Si", "second": "La", "second_percent": 20, "third": "Ca", "third_percent": 17, "fourth": null, "fourth_percent": 0, "nitrogen": 55}, "nominal_atomic_percent": {"Ca": 7.21, "La": 8.49, "N": 31.66, "O": 25.91, "Si": 26.73}, "method": "One cell of this glass, which learned potentials quenched from the melt and DFT then relaxed. One cell's values scatter about the glass's. Springs kept the hot anions from pairing. So fast a quench leaves more disorder than a real glass has, and the composition may really crystallise or unmix. VASP then calculated the cells in r²SCAN+rVV10 at one k-point, without spin. A cell counts as relaxed if no force is over 0.15 eV/Å. A learned potential proposes how the ions follow a strain or a field, and directions in which it slides are pinned. That can leave one cell's modulus a fifth too high. The moduli are Voigt's averages, an upper bound. Neighbours are counted within 1.32 times the cation's usual distance to its three nearest anions, and their means are over the cations. The mean bond length averages each kind of bond's median. The formation energy is from the elements' crystals and molecules, whose runs had their own cutoff and k-meshes, with no correction. The electrons' responses are plain r²SCAN's. The spectrum is of independent electrons on a finer mesh, with the empty bands raised by HSE06's shift. Tauc's line is fitted where α is 30,000 to 200,000 per cm, and no gap is given where it ends well below the cells' lowest transitions. The index is at 633 nm, from ε∞ in a finite field, with that spectrum's dispersion.", "check_against_measurements": {"summary": "Against measurements on dense films and bulk glasses of oxides and oxynitrides, this method's mean error, and its root-mean-square error in a change, were: density 1% low and 5% (45 cases); Young's modulus 18% low and 21% (29 cases); index 1% high and 3% (34 cases); dielectric constant κ 3% low and 37% (76 cases); Tauc gap 13% low and 23% (31 cases, and 1 with no value). Over amorphous materials of all sorts, they were 1% high and 2% for 50 bond lengths, and 1% high and 13% for 53 coordination numbers. No formation energy or thermal conductivity was compared.", "properties": {"density": {"bar": "met", "least_change_taken_as_resolved": "12%"}, "Young's modulus": {"bar": "missed, with an error in a change of 21% (23% among films), against a bar of 11% and 64% for predicting no change", "least_change_taken_as_resolved": "26%"}, "refractive index": {"bar": "missed, with an error in a change of 4.1% among films, against a bar of 3.5% and 19% for predicting no change", "least_change_taken_as_resolved": "7%"}, "dielectric constant κ": {"bar": "missed, with an error in a change of 37% (45% among films), against a bar of 15% and 90% for predicting no change", "least_change_taken_as_resolved": "57%"}, "Tauc gap": {"bar": "missed, with an error in a change of 23%, against a bar of 9% and 39% for predicting no change", "least_change_taken_as_resolved": "26%"}, "mean bond length": {"bar": "missed, with an error in a change of 2.7% among films, against a bar of 2% and 22% for predicting no change", "least_change_taken_as_resolved": "4%"}, "mean coordination number": {"bar": "missed, with an error in a change of 13% (15% among films), against a bar of 10% and 69% for predicting no change", "least_change_taken_as_resolved": "17%"}}}, "atoms_in_the_cell": {"Ca": 7, "La": 9, "N": 33, "O": 27, "Si": 28}, "density_g_per_cm3": 3.801, "youngs_modulus_gpa": 125.351, "mean_coordination": 5.068, "mean_bond_length_angstrom": 2.124, "formation_energy_ev_per_atom": -2.176, "static_dielectric_constant": 13.14, "refractive_index": 1.972, "tauc_gap_ev": 4.266, "bulk_modulus_gpa": 96.483, "shear_modulus_gpa": 48.833, "electronic_dielectric_constant": 3.768, "hse06_gap_between_levels_at_gamma_ev": 3.895, "failures": [], "structure_from_the_learned_potential": {"cubic_cell_side_angstrom": 11.214, "positions_angstrom": {"Ca": [[11.071, 1.074, 3.214], [6.338, 6.659, 2.472], [7.843, 3.362, 8.733], [0.336, 9.444, 8.964], [9.055, 5.789, 4.011], [1.151, 3.572, 5.435], [3.477, 2.837, 2.208]], "La": [[1.205, 3.134, 10.611], [0.44, 9.1, 1.287], [9.753, 6.192, 10.786], [5.9, 10.044, 3.639], [2.665, 6.431, 9.373], [5.906, 4.124, 5.524], [8.12, 9.533, 10.545], [3.105, 9.195, 5.975], [4.783, 0.647, 8.844]], "N": [[9.621, 10.246, 2.513], [9.078, 1.286, 7.924], [10.414, 7.71, 3.187], [1.361, 7.555, 5.18], [7.197, 10.951, 1.3], [5.725, 2.086, 1.781], [3.514, 2.953, 5.903], [10.552, 4.032, 1.19], [1.338, 10.918, 7.3], [3.616, 6.472, 0.688], [9.277, 5.521, 8.395], [2.858, 9.045, 0.344], [9.6, 2.686, 10.241], [1.344, 10.816, 4.423], [2.197, 11.128, 9.934], [7.739, 8.384, 3.829], [8.16, 7.456, 6.477], [5.511, 5.422, 10.155], [1.975, 7.896, 7.84], [7.476, 3.958, 3.325], [6.664, 5.264, 7.62], [2.709, 2.151, 8.473], [5.795, 1.773, 4.92], [3.74, 4.915, 7.924], [5.347, 4.679, 1.752], [7.388, 11.041, 6.132], [8.315, 2.662, 5.711], [10.916, 1.433, 5.617], [8.229, 1.173, 3.685], [4.616, 0.101, 0.058], [7.571, 7.397, 9.263], [2.111, 0.124, 1.689], [5.381, 2.961, 8.281]], "O": [[9.428, 1.519, 1.476], [1.221, 2.894, 3.194], [3.625, 9.827, 3.675], [9.051, 9.762, 7.829], [1.748, 4.751, 1.771], [5.339, 8.064, 10.641], [7.781, 3.574, 0.704], [10.677, 7.99, 7.26], [7.066, 11.035, 8.94], [0.303, 5.395, 3.761], [10.074, 3.468, 3.773], [5.563, 8.473, 5.443], [9.899, 11.043, 10.137], [0.455, 5.641, 6.804], [3.475, 1.174, 3.852], [10.55, 3.466, 7.157], [6.682, 6.167, 4.694], [10.223, 8.426, 10.752], [1.753, 7.285, 2.555], [5.162, 8.451, 1.978], [0.956, 6.675, 0.152], [0.297, 1.557, 9.003], [0.508, 4.865, 9.257], [9.767, 9.41, 5.242], [4.093, 0.183, 6.361], [7.465, 6.785, 0.531], [3.41, 3.889, 11.098]], "Si": [[6.483, 6.869, 10.42], [9.351, 8.98, 3.658], [0.88, 7.266, 6.74], [8.052, 11.1, 7.632], [4.201, 1.471, 5.345], [1.712, 0.793, 8.588], [5.845, 0.689, 0.98], [5.341, 4.721, 8.548], [6.968, 7.682, 5.22], [9.74, 2.142, 6.574], [10.733, 4.894, 7.946], [9.953, 1.27, 9.437], [8.576, 2.863, 3.951], [4.527, 4.997, 0.339], [8.528, 0.308, 2.21], [6.589, 3.533, 1.912], [0.756, 0.198, 5.837], [2.616, 11.051, 3.311], [4.225, 8.156, 0.691], [9.318, 2.964, 0.651], [2.96, 10.76, 0.218], [7.88, 6.422, 7.914], [2.031, 6.276, 1.294], [0.306, 4.124, 2.607], [9.349, 8.683, 6.628], [7.326, 1.201, 5.228], [3.676, 3.22, 7.609], [0.649, 7.054, 3.778]]}}, "structure_relaxed_by_dft": {"cubic_cell_side_angstrom": 11.195, "positions_angstrom": {"Ca": [[11.055, 1.07, 3.223], [6.337, 6.656, 2.484], [7.847, 3.363, 8.63], [0.333, 9.424, 8.945], [9.043, 5.801, 4.079], [1.162, 3.562, 5.443], [3.458, 2.839, 2.238]], "La": [[1.21, 3.097, 10.623], [0.435, 9.082, 1.287], [9.743, 6.156, 10.768], [5.881, 10.07, 3.631], [2.675, 6.436, 9.372], [5.866, 4.133, 5.503], [8.104, 9.511, 10.535], [3.119, 9.171, 5.961], [4.777, 0.649, 8.805]], "N": [[9.601, 10.227, 2.512], [9.049, 1.276, 7.904], [10.387, 7.682, 3.184], [1.368, 7.551, 5.174], [7.191, 10.954, 1.266], [5.699, 2.073, 1.821], [3.516, 2.955, 5.867], [10.536, 4.032, 1.18], [1.332, 10.887, 7.291], [3.608, 6.465, 0.69], [9.272, 5.507, 8.384], [2.847, 9.036, 0.327], [9.565, 2.702, 10.21], [1.33, 10.765, 4.412], [2.154, 11.144, 9.937], [7.722, 8.37, 3.831], [8.162, 7.446, 6.463], [5.504, 5.405, 10.143], [1.992, 7.892, 7.839], [7.463, 3.983, 3.337], [6.668, 5.258, 7.598], [2.684, 2.171, 8.436], [5.782, 1.76, 4.887], [3.751, 4.917, 7.888], [5.331, 4.668, 1.768], [7.378, 11.011, 6.099], [8.298, 2.657, 5.7], [10.902, 1.419, 5.603], [8.213, 1.179, 3.661], [4.593, 0.12, 0.05], [7.556, 7.385, 9.246], [2.093, 0.124, 1.685], [5.385, 2.958, 8.237]], "O": [[9.446, 1.515, 1.465], [1.223, 2.881, 3.21], [3.622, 9.797, 3.654], [9.052, 9.747, 7.813], [1.75, 4.731, 1.797], [5.336, 8.046, 10.619], [7.757, 3.547, 0.724], [10.679, 7.966, 7.247], [7.035, 10.989, 8.91], [0.302, 5.381, 3.78], [10.066, 3.458, 3.751], [5.551, 8.497, 5.474], [9.878, 11.037, 10.132], [0.483, 5.617, 6.801], [3.458, 1.153, 3.842], [10.522, 3.46, 7.132], [6.623, 6.18, 4.711], [10.208, 8.408, 10.74], [1.751, 7.269, 2.555], [5.164, 8.447, 1.969], [0.95, 6.643, 0.151], [0.283, 1.571, 8.957], [0.524, 4.829, 9.251], [9.771, 9.398, 5.228], [4.081, 0.187, 6.345], [7.46, 6.773, 0.542], [3.397, 3.882, 11.081]], "Si": [[6.48, 6.846, 10.406], [9.334, 8.963, 3.65], [0.903, 7.243, 6.736], [8.031, 11.069, 7.606], [4.193, 1.47, 5.323], [1.701, 0.803, 8.562], [5.828, 0.705, 0.967], [5.342, 4.716, 8.53], [6.95, 7.693, 5.229], [9.723, 2.123, 6.554], [10.731, 4.875, 7.939], [9.928, 1.276, 9.414], [8.559, 2.869, 3.943], [4.517, 4.986, 0.349], [8.522, 0.313, 2.189], [6.573, 3.523, 1.935], [0.74, 0.163, 5.826], [2.593, 11.015, 3.303], [4.214, 8.15, 0.686], [9.3, 2.959, 0.644], [2.941, 10.756, 0.212], [7.882, 6.413, 7.902], [2.028, 6.253, 1.297], [0.289, 4.109, 2.62], [9.356, 8.665, 6.612], [7.313, 1.2, 5.21], [3.673, 3.222, 7.58], [0.645, 7.041, 3.78]]}}, "run_times": ["melt and quench on the learned potential PET-MAD-S 1.6 (with VASP's single points, to correct its pressure), 6 runs (99 to 104 atoms): 4,248 to 9,092 s each on 4 vCPUs (AMD EPYC, Intel Xeon).", "r²SCAN+rVV10 relaxation in VASP, 6 runs (99 to 104 atoms): 272 to 1,359 s each on 16 vCPUs (AMD EPYC, Intel Xeon).", "r²SCAN response to a field in VASP, 4 runs (99 to 104 atoms): 1,088 to 3,523 s each on 16 vCPUs (AMD EPYC, Intel Xeon).", "r²SCAN+rVV10 force constants in VASP, 4 runs (99 to 104 atoms): 584 to 2,561 s each on 16 vCPUs (AMD EPYC, Intel Xeon).", "r²SCAN+rVV10 elastic constants in VASP, 6 runs (99 to 104 atoms): 911 to 1,607 s each on 16 vCPUs (AMD EPYC, Intel Xeon).", "HSE06 levels in VASP, 4 runs (99 to 104 atoms): 122 to 262 s each on 16 vCPUs (AMD EPYC, Intel Xeon).", "r²SCAN optical spectrum in VASP, 4 runs (99 to 104 atoms): 705 to 1,059 s each on 16 vCPUs (AMD EPYC, Intel Xeon)."]}